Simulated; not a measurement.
{"formula": "Sr2MoO5", "space_group": "C2/m", "property": "large polarons", "method": {"name": "r²SCAN, by Fröhlich's model and Feynman's solution of it, from the band masses, the Born charges and the vibrations at Γ", "program": "dft", "known_error": "In our tests on six simple semiconductors and halides, the electrons' coupling lay within 20% of the value that follows from measurements in five (listed by Devreese, arXiv:cond-mat/0004497) and was half of it in CuCl (whose measured phonon we took from memory), and holes, edges of d or f bands and compounds of Pb, Bi or Po weren't tested."}, "notes": ["Masses are in electron masses, at the polar phonons' energy from each band edge, and α is the Fröhlich coupling. The model leaves out short-range forces, which can trap a carrier whatever its α.", "Here k is in the reciprocal vectors of the cell that is given.", "The remaining notes are on the crystal's structure and ground state.", "The gap in r²SCAN is typically 20 to 30% too narrow, by our tests."], "structure": {"cell": {"a": 12.804, "b": 6.068, "c": 7.464, "beta": 108.53}, "sites": [["Sr", "4i", 0.015, 0, 0.7727], ["Sr", "4i", 0.3548, 0, 0.9029], ["Mo", "4i", 0.3154, 0, 0.3677], ["O", "4g", 0, 0.2458, 0], ["O", "4i", 0.1859, 0, 0.4019], ["O", "4i", 0.4146, 0, 0.5932], ["O", "8j", 0.1757, 0.2664, 0.7727]], "relaxed_in": "r²SCAN", "starting_structure": "a calculated one from the Open Quantum Materials Database"}, "values": {"electron_frohlich_coupling": 9.87, "electron_polaron_binding_meV": null, "electron_polaron_mass_m_e": null, "hole_frohlich_coupling": 9.45, "hole_polaron_binding_meV": null, "hole_polaron_mass_m_e": null, "mean_longitudinal_polar_phonon_meV": 37}, "ground_state": {"method": "r²SCAN", "program": "dft", "energy_above_hull_meV_per_atom": 93, "magnetic_order": "none"}, "notes_on_the_results": {"notes": ["ε∞ is 3.22 and ε₀ is 9.99, and 1/ε∞ − 1/ε₀, as a mean over directions, is 0.207. The longitudinal polar modes that screen most lie between 11 and 111 meV. One mean stands for them only roughly.", "Electrons, at the zone-boundary point k = (1, 0, −0.5): the conductivity mass is 6.0, and α uses ⟨√m⟩² = 5.2. Summed over the polar modes, α is 9.87, and with a mean phonon of 37 meV the length √(ħ/2mω) is 4.5 Å. The polaron is bound by 489 meV, and its mass is 650. The polaron's binding and mass count as no value, since so strongly coupled a carrier may well trap itself and hop, which a large polaron's model doesn't describe. Another valley at a point near k = (0, 0.51, 0), 0.06 eV further from the gap, is left out.", "Holes, at the zone-boundary point k = (1, 0, −0.5): the conductivity mass is 3.8, and α uses ⟨√m⟩² = 5.1. Summed over the polar modes, α is 9.45, and with a mean phonon of 38 meV the length √(ħ/2mω) is 4.4 Å. The polaron is bound by 469 meV, and its mass is 610. With the band's anisotropy, the coupling adds to the polaron's mass, to first order, as α = 14.31 would in a round band. By direction and band, the masses run from about 1.5 to 21 or more, so one mass stands for them only roughly. The polaron's binding and mass count as no value, since so strongly coupled a carrier may well trap itself and hop, which a large polaron's model doesn't describe.", "Each band within 0.12 eV of an edge is calculated out to 0.4 Å⁻¹ from it, and interpolated smoothly between the calculated directions. The conductivity mass is from the carriers' mean squared speed in those bands, by Boltzmann's weights. Their kT is set to two fifths of the phonons' energy, so that a parabolic band's current would be carried at that energy.", "For the coupling and the range of masses, a band is taken as a parabola in each direction, which understates α and the polaron's mass where it flattens further out. Where it doesn't reach the phonons' energy, the parabola is fitted where it comes nearest to that, and is rough. In the coupling, a split-off band counts by its Boltzmann factor at 300 K, or is left out if it's over 0.04 eV away and flat in some direction. A polaron's mass is the conductivity mass times the factor that Feynman's whole solution gives for the ellipsoid that best fits its band."]}, "run_times": {"this_property": ["r²SCAN DFPT Γ-point phonons, permittivity and Born charges with their ground state (16 atoms, 60 k-points, further k-points of its own for the field's response): 43 s on 16 vCPUs (AMD EPYC).", "r²SCAN single point with band energies (16 atoms, 36 k-points, bands at 105 k-points): 12 s on 16 vCPUs (AMD EPYC).", "r²SCAN single point with band energies, 3 runs (16 atoms, 36 k-points): from 10 s to 15 s (both of those: bands at 30 k-points) on 4 vCPUs (AMD EPYC), summing to 36 s.", "Together these used 17 vCPU-minutes."]}}